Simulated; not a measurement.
{"formula": "KMo3O9", "space_group": "C2/m", "property": "relaxed structure and ground state", "method": {"name": "LAK", "program": "VASP 6.6.1", "in_general": "The crystal is relaxed with density functional theory in VASP, a plane-wave PAW code, using LAK, a meta-GGA functional, with spin. DFT starts from a learned potential's guess (PET-MAD or PET-OMat) where that lies near the starting structure, and from the starting structure too where the guess goes far. A few collinear magnetic orders are tried wherever a moment survives, and the relaxation keeps the starting symmetry unless such an order lowers it. All this is at 0 K, for perfectly ordered crystals, without zero-point energy, spin–orbit coupling, a Hubbard U or long-range dispersion forces. VASP gives the energies, forces and stresses, and our own optimiser moves the atoms and the cell, with the stress corrected for the finite cutoff."}, "values": {"volume_Å3_per_atom": 13.69, "density_g_per_cm3": 4.4, "formation_energy_eV_per_atom": -2.237, "band_gap_eV": 0.67, "least_direct_gap_eV": 0.68, "magnetic_order": "none"}, "structure": {"cell": {"a": 14.452, "b": 7.661, "c": 6.437, "beta": 92.97}, "sites": [["K", "4i", 0.1855, 0, 0.8338], ["Mo", "4i", 0.3708, 0, 0.3589], ["Mo", "8j", 0.0634, 0.2407, 0.2648], ["O", "4g", 0, 0.2401, 0], ["O", "4i", 0.0394, 0, 0.2975], ["O", "4i", 0.2689, 0, 0.4807], ["O", "4i", 0.3427, 0, 0.099], ["O", "4i", 0.4591, 0, 0.6975], ["O", "8j", 0.0858, 0.2649, 0.5858], ["O", "8j", 0.1737, 0.2373, 0.1953]], "relaxed_in": "LAK", "starting_structure": "a measured one from the Crystallography Open Database", "before_relaxation": {"space_group": "C2/m", "cell": {"a": 14.299, "b": 7.737, "c": 6.394, "beta": 92.62}, "sites": [["K", "4i", 0.183, 0, 0.8351], ["Mo", "4i", 0.377, 0, 0.3594], ["Mo", "8j", 0.0601, 0.2396, 0.269], ["O", "4g", 0, 0.2415, 0], ["O", "4i", 0.0401, 0, 0.2951], ["O", "4i", 0.2739, 0, 0.4824], ["O", "4i", 0.3473, 0, 0.0967], ["O", "4i", 0.4615, 0, 0.6897], ["O", "8j", 0.0835, 0.2622, 0.5911], ["O", "8j", 0.1726, 0.2412, 0.2037]]}}, "measured": ["Measured at an unlisted temperature: a = 14.299 Å, b = 7.737 Å, c = 6.394 Å and β = 92.62° (Zeitschrift für Naturforschung B 32, 365, 1977; COD 7221173). The relaxed volume is 0.7% larger. In the measured cell, the relaxed fractional coordinates put every atom within 0.09 Å of its measured place."], "notes_on_the_results": {"notes": ["Relaxed KMo₃O₉: space group C2/m, 26 atoms in the primitive cell, 13.69 Å³ per atom, 4.40 g/cm³", "Neighbours: K has 11 O at 2.63 to 3.47 Å [1 more O at 3.74 Å]. Mo1 has 6 O (2 at 1.70, 2 at 1.93 and 2 at 2.47 to 2.50 Å, the nearest two 107° apart) [MoO₆ octahedron, uneven bonds, angles 70 to 107°]. Mo2 has 6 O (1 at 1.68, 4 at 1.89 to 2.08 and 1 at 2.41 Å) [MoO₆ octahedron, uneven bonds, angles 72 to 102°]. O1 has 2 Mo at 1.89 Å (180° apart) and 2 K at 3.47 Å. O2 has 2 Mo at 1.89 Å (155° apart) and 1 K at 3.32 Å. O3 and O4 have 1 Mo at 1.70 Å and 1 K at 2.63 to 2.77 Å. O5 has 4 Mo (2 at 2.03, 1 at 2.47 and 1 at 2.50 Å, the nearest two 156° apart). O6 has 3 Mo (1 at 1.93, 1 at 2.08 and 1 at 2.41 Å, the nearest two 107° apart) and 1 K at 2.92 Å. O7 has 1 Mo at 1.68 Å and 2 K at 2.87 and 2.96 Å. The shortest Mo–Mo distance is 3.24 Å and K–Mo 3.84 Å.", "Formation energy: −2.237 eV per atom, from bcc K (space group Im-3m), bcc Mo (space group Im-3m) and O₂ molecules.", "Magnetism: no moments. No lower state came from starting with parallel or opposed spins.", "Band gap (LAK): 0.67 eV, indirect, from the zone-boundary point k = (0.5, 0.5, 0) to a point near k = (0, 0.5, 0.29). The least direct gap is 0.68 eV, at the zone-boundary point k = (0.5, 0.5, 0). Here k is in the reciprocal axes of the conventional cell."]}, "run_times": {"this_calculation": ["The learned potential PET-MAD, first guess at the structure, which DFT may not use (26 atoms): 11 s on 4 vCPUs (Intel Xeon).", "VASP, LAK single point, 3 runs (26 atoms, 18 k-points, light settings): from 4.7 min to 26 min (spin-polarised) on 4 vCPUs (AMD EPYC), summing to 43 min.", "VASP, LAK single point (26 atoms, 60 k-points): 7.8 min on 16 vCPUs (Intel Xeon).", "The learned potential PET-OMat, finite-difference Hessian to precondition DFT's relaxation (26 atoms): 13 s on 4 vCPUs (Intel Xeon).", "VASP, LAK relaxation (26 atoms, 18 k-points, 6 steps): 19 min on 16 vCPUs (Intel Xeon).", "VASP, LAK single point with band energies (26 atoms, 60 k-points, bands at 171 k-points): 51 min on 16 vCPUs (Intel Xeon).", "Together these used 24 vCPU-hours."]}}